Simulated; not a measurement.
{"formula": "CaGe(BO3)2", "space_group": "R-3", "property": "point defect", "of": {"defect": "V on Ge's site"}, "method": {"name": "r²SCAN supercell at one k-point, searched from several starting structures in PBEsol, corrected for its size, and set against HSE06's band edges", "program": "VASP 6.6.1, with our DFT code for the band edges and the permittivity, and pydefect 0.10.1 for the correction", "known_error": "Twenty-nine levels of Ti to Cu, nearly all in tetrahedral semiconductors, were 0.2 eV from measured ones on average, but both in gaps of over 3.5 eV were 0.8 too high; formation energies were 0.5 eV off for Schottky and Frenkel pairs, nearly all in halides, and a like calculation of neutral oxygen vacancies was 0.8 eV off."}, "notes": ["Charges from +1 to −3 were calculated, in a supercell of 110 atoms whose images lie 10.8 Å apart. There, at one mean-value k-point, away from Γ, VASP relaxed 23 defect structures with PBEsol, and then, with r²SCAN, the best at each charge that the defect held. A relaxation stops, often at its first step in the second functional, once it is predicted to gain under 4 meV more in the first or 8 meV in the second, and that gain is counted. One that runs out of steps may have up to 50 meV left. The size correction (after Kumagai and Oba) uses a static permittivity of 7.5 to 9.4 by axis.", "Only the nearest neighbours are listed, so longer bonds may be left out.", "The remaining notes are on the crystal's structure and ground state.", "The gap in r²SCAN is typically 20 to 30% too narrow, by our tests."], "caution": "Some of these results are doubtful; see the notes after them.", "structure": {"cell": {"a": 4.708, "c": 15.637}, "sites": [["Ca", "3a", 0, 0, 0], ["Ge", "3b", 0, 0, 0.5], ["B", "6c", 0, 0, 0.2335], ["O", "18f", 0.0207, 0.4013, 0.9042]], "relaxed_in": "r²SCAN", "starting_structure": "a calculated one, made by putting other elements into a structure from the Materials Project or the Crystallography Open Database and relaxing it with the learned potential PET-OMat"}, "values": {"stable_charges": null, "transition_levels": null, "formation_energy_with_fermi_level_at_valence_band_top_eV": null, "formation_energy_with_fermi_level_in_mid_gap_eV": null}, "ground_state": {"method": "r²SCAN", "program": "our DFT code", "energy_above_hull_meV_per_atom": 6, "magnetic_order": "none"}, "notes_on_the_results": {"notes": ["The band edges are HSE06's, by our DFT code, 6.7 eV apart. Aligned by the mean electrostatic potential, HSE06's valence-band top lies 0.87 eV below r²SCAN's, and its conduction-band bottom 0.34 eV above r²SCAN's, whose gap is 5.49 eV with the supercell's settings. Unless it is said below, a deep level stays put while those edges move, so its depth changes by that edge's shift.", "The defect's levels aren't settled, since at a charge of 0, −2 and −3 a run didn't finish or didn't settle.", "The study goes on without counting those runs of the defect, so none of the numbers below is settled. That leaves no calculated state at a charge of −3, though one there may be stable. It may lie far lower, so any formation energy below may be far too high, and any charge beyond those that were calculated is a guess. As the Fermi level rises through the gap, the defect's charge goes from +1 to 0, then −1, then −2. (+1/0) lies 2.45 eV above the valence-band top and 4.25 eV below the conduction-band bottom. (0/−1) lies 3.84 eV above the valence-band top and 2.86 eV below the conduction-band bottom. (−1/−2) lies 5.99 eV above the valence-band top and 0.72 eV below the conduction-band bottom. A missing state could only deepen the donor level.", "At a charge of +1, it has 6 O at 1.88 Å, where Ge had 6 O at 1.89 Å. At a charge of 0, with one unpaired electron and 91% of the atoms' spin on one V, it has 6 O at 1.90 to 1.96 Å, where Ge had 6 O at 1.89 Å. At a charge of −1, with two unpaired electrons and 96% of the atoms' spin on one V, it has 6 O at 1.98 to 2.04 Å, where Ge had 6 O at 1.89 Å. At a charge of −2, with three unpaired electrons and 97% of the atoms' spin on one V, it has 6 O at 2.10 Å, where Ge had 6 O at 1.89 Å.", "Formation energy, not settled: 0.57 eV with the Fermi level in mid-gap (−1.88 eV at the valence-band top and −3.00 eV at the conduction-band bottom), under the conditions of growth that favour the defect most, with chemical potentials, counted from the elements at 0 K, of −3.38 eV for V and −0.91 eV for Ge, in equilibrium with solid GeO₂ from the Materials Project, solid Ca₂B₆O₁₁ from the Materials Project, solid Ca₁₀Ge₁₆B₆O₅₁ from the Materials Project, solid V₅O₉ and solid Ca₂V₂O₇ from the Materials Project. Where the energy is below zero, the defect would form until it had moved the Fermi level. These energies put the crystal 6 meV per atom above its competing phases of other formulas, which is within the functional's error, so it is taken as level with them, which narrows the chemical potentials' range or fixes them.", "At a charge of −1 the defect can capture a hole from the valence-band top, which frees 3.84 eV. Its luminescence isn't settled, since its levels aren't, so these numbers are only for information. The atoms then move, by 1.4 amu^½ Å in mass-weighted distance, and give 1.03 eV to phonons, so the emission peaks at 2.81 eV. Of that relaxation, 0.39 eV is the correction for the cell's size, mostly for the ions' polarisation beyond it. The motion and its forces are only those within the cell. By the forces that set off that motion, the phonons' mean energy is 103 meV, and so the Huang–Rhys factor is 10. That makes the band 0.77 eV wide at half its height in the cold, and 0.78 eV at 300 K. The two states' parabolas cross 1.9 eV up, which is the classical barrier to capture without light. Any error in HSE06's gap passes into these energies.", "At a charge of 0, −2 and −3 at least one starting structure didn't settle, or rearranged the whole cell, and is left out. Where V has a partly filled d or f shell, its levels are less sure, since r²SCAN misplaces such a shell."]}, "run_times": {"this_property": ["Our DFT code, r²SCAN single point (10 atoms, 100 k-points): 3 s on 4 vCPUs (Intel Xeon 6975P-C).", "Our DFT code, HSE06 single point with band energies (10 atoms, 4×4×4 k-mesh, bands at 1 k-point): 20 s on 16 vCPUs (Intel Xeon).", "Our DFT code, r²SCAN single point with band energies (10 atoms, 196 k-points, bands at 4 k-points): 4 s on 4 vCPUs (AMD EPYC).", "Our DFT code, r²SCAN DFPT Γ-point phonons, permittivity and Born charges with their ground state (10 atoms, 100 k-points, further k-points of its own for the field's response): 17 s on 4 vCPUs (Intel Xeon 6975P-C).", "pydefect, finite-size charge corrections, 23 runs: 2 to 4 s each on 4 vCPUs, summing to 65 s.", "Its runs, timed or not, include those on the perfect crystal, and any on an element, but not those behind its hull of competing phases."]}}